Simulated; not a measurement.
{"formula": "Sc3Cu4Ga2", "space_group": "C2/m", "property": "optical response and colour of a metal", "method": {"name": "r²SCAN", "program": "dft", "known_error": "In our tests on 21 metals, its reflectance near 633 nm missed the measured one by 4 percentage points in the median, but by 19 to 28 in copper, TiN and AuAl₂, and in an earlier test by 38 in VN."}, "notes": ["The spectrum is that of independent particles, without local fields or spin–orbit coupling. The free electrons' damping isn't calculated, but taken as 0.1 eV. The transitions between bands are smeared by 0.1 eV, and their lifetimes, which would smooth peaks and dips, are left out.", "A reflectance is a flat surface's at normal incidence, and the colour is that of its mirror reflection in daylight. They and ε are means over polarisations. The film is free-standing and has that mean ε, and the sunlight is AM1.5G. The sphere is far smaller than the wavelength, and a value for a range is a mean over photon energy. The dip is the lowest clear local minimum from 390 to 750 nm, and its place is only rough.", "r²SCAN puts the filled d bands of Cu too high, so any transitions from them begin too low, in a true metal by some tenths of an eV.", "The lowest plasmon is taken as the first energy at which ε₁ rises through zero with an ε₂ under 2, or under 5 if that zero is sharp. The strongest peak of energy loss can lie far higher. Over 8 eV ε₁ often grazes zero, so the plasmon can be many eV wide, and another zero could have counted. Its energy hasn't been tested against measurement."], "structure": {"cell": {"a": 9.718, "b": 4.2, "c": 7.915, "beta": 116.52}, "sites": [["Sc", "2a", 0, 0, 0], ["Sc", "4i", 0.3464, 0, 0.3167], ["Cu", "4i", 0.0742, 0, 0.4072], ["Cu", "4i", 0.2732, 0, 0.9382], ["Ga", "4i", 0.3635, 0, 0.6975]], "relaxed_in": "r²SCAN", "starting_structure": "a calculated one from the Alexandria database"}, "values": {"unscreened_plasma_energy_of_free_electrons_eV": 4.23, "least_unscreened_plasma_energy_over_polarisations_eV": 3.49, "polarisation_of_plasmon_and_onset": "in the direction in which the crystal conducts best", "lowest_plasmon_eV": 13.54, "interband_onset_eV": null, "reflectance_percent": {"450 nm": 39, "550 nm": 50, "633 nm": 61, "650 nm": 62}, "permittivity_at_633_nm": {"ε1": -8.0, "ε2": 12}, "dip_in_reflectance": {"wavelength_nm": 460, "reflectance_percent": 39}, "interband_ε2": {"0.5 eV": 75, "0.75 eV": 51, "1 eV": 39, "1.25 eV": 26, "1.5 eV": 21, "2 eV": 11, "3 eV": 9.5, "5 eV": 9.4}, "plasmonic_quality_−ε1/ε2_at_633_nm": 0.66, "colour_CIELAB": {"L*": 77, "a*": 5, "b*": 13, "C*": 14}, "sunlight_absorbed_by_an_opaque_piece_percent": 39, "daylight_through_a_10_nm_film_percent": 41, "width_of_hyperbolic_range_eV": 0.0, "absorption_of_a_small_sphere_in_water_um2_per_um3": {"400 to 700 nm": 23, "700 to 1350 nm": 5.4}, "mean_interband_ε2_from_800_to_2500_nm": 40}, "ground_state": {"method": "r²SCAN", "program": "dft", "energy_above_hull_meV_per_atom": 32, "magnetic_order": "none"}, "notes_on_the_results": {"notes": ["The free electrons' plasma energy is 4.23 eV (4.6 along b, 4.5 nearly perpendicular to the bc plane and 3.5 at 7° from c). The plasmon is given for light polarised in the direction in which the crystal conducts best. That polarisation's ε₁ first rises through zero at 2.50 eV, but with an ε₂ of 7.9 that is too damped to count as a plasmon. The lowest zero that is sharp, or has little loss, is the plasmon at 13.54 eV.", "Up to 8 eV, the mean ε₂ of the transitions between bands has a local peak of 11 at 4.0 eV. For light polarised in the direction in which the crystal conducts best, the ε₂ of the transitions between bands is already over 1 at 0.3 eV, the lowest energy that is looked at, so no onset is given. A clear window, in which it stays under 1 just above the plasmon, is looked for only where the plasmon lies under 5 eV.", "At 633 nm, by axis, ε is −13 + 14i at 55° from a, −6.9 + 11i at 28° from c and −3.8 + 11i along b. Depending on the polarisation, the reflectance runs from 53 to 71%, a contrast of 18 points.", "The absorption of a small sphere of it in water has no strong, clear peak between 0.5 and 5 eV, but rises to 55 μm² per μm³ by 5 eV. The sphere's plasmon needs ε₁ near −3.5 and a small ε₂.", "From 2.41 eV to 3.65 eV, ε₁ is negative for one polarisation and positive for another, and that is the widest of several such stretches. But to count as hyperbolic it has to be larger in size than ε₂ in both, and no such range is 0.05 eV wide. Within that stretch it comes nearest at 2.68 eV, where ε is −2.6 + 9.2i at 56° from a and 2.2 + 7.5i along b."]}, "run_times": {"this_property": ["r²SCAN single point with independent-particle optics (9 atoms, 432 k-points, 216-point k-mesh for the optics, 128 bands, k·p interpolation between the k-points): 2.3 min on 4 vCPUs (AMD EPYC)."]}}